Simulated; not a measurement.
{"formula": "Pr(OH)3", "space_group": "P6_3/m", "property": "band gap under pressure", "method": {"name": "r²SCAN, from cells of slightly less and more volume with the shape and atoms relaxed, at 0 K", "program": "our DFT code", "known_error": "In our tests of r²SCAN on nine mostly stiff crystals without moments, the gap's dE/d ln V was on average 1.0 eV from the measured one and its dE/dP 7 meV per GPa, though a soft crystal's error per GPa can be many times that; none of those tests used our PAW files with 4f in the core."}, "notes": ["With 4f held in the core, the band edges are those of the other electrons, and the real crystal may have a 4f level between them.", "The remaining notes are on the crystal's structure and ground state.", "Pr is calculated as trivalent, with its 4f electrons held in the core, so their moment and levels are left out. Its PAW file is pslibrary's, regenerated with an added f projector that was set by agreement with VASP.", "Pr's filled 4f level can really lie above the anions' bands, and narrow the gap greatly.", "The gap in r²SCAN is usually too narrow, unless a real 4f level lies inside it."], "caution": "The crystal's structure or ground state is in some doubt; see the notes after the results.", "values": {"gap_slope_with_pressure_meV_per_GPa": 44.7, "gap_slope_with_log_volume_eV": -3.02, "least_direct_gap_slope_with_log_volume_eV": -3.02, "hydrostatic_bulk_modulus_GPa": 67.5}, "structure": {"cell": {"a": 6.494, "c": 3.773}, "sites": [["Pr", "2c", "1/3", "2/3", 0.25], ["O", "6h", 0.3921, 0.0819, 0.25], ["H", "6h", 0.2749, 0.1313, 0.25]], "relaxed_in": "r²SCAN", "starting_structure": "a calculated one from the Materials Project"}, "ground_state": {"method": "r²SCAN", "program": "our DFT code", "energy_above_hull_meV_per_atom": 0, "band_gap_eV": 4.27, "magnetic_order_without_4f_moments": "none"}, "notes_on_the_results": {"notes": ["With 2% less and more volume (steps of 0.02 in ln V), and the shape and atoms relaxed, the pressure changes by +1.41 and −1.29 GPa, which is a bulk modulus of 67.5 GPa. Each 1% of volume changes a by 0.42% and c by 0.17%.", "The r²SCAN gap changes by +62 meV when squeezed and by −59 meV when stretched, so dE/d ln V is −3.02 eV and dE/dP is 44.7 meV per GPa.", "The gap stays direct, so the least direct gap has nearly the same slope.", "The remaining notes are on the crystal's structure and ground state.", "Learned potentials relaxed some other structures of this formula and put them higher, and DFT didn't calculate them, so one may still be lower."]}, "run_times": {"this_property": ["Our DFT code, r²SCAN relaxation in a fixed cell, 5 runs (14 atoms, 360 k-points): from 6 s (2 steps) to 10 s (5 steps) on 16 vCPUs (AMD EPYC), summing to 38 s.", "Our DFT code, r²SCAN single point with band energies, 3 runs (14 atoms, 96 k-points, bands at 53 k-points): 7 to 9 s each on 4 vCPUs (AMD EPYC), summing to 24 s.", "Together these used 12 vCPU-minutes."]}}